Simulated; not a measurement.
{"formula": "Fe", "space_group": "Pm-3n", "property": "magnetic ground state among collinear orders", "method": {"name": "r²SCAN", "program": "dft", "known_error": "On metals of V to Ni other than oxides and halides in our tests, it told rightly whether a magnet has a net moment or is an antiferromagnet in 82 of 96, made strong magnets' net moments 14% too large on average, and gave moments to 13 of 22 that have no magnetic order. Its competing phases and elements may have used one too. Put on one zero, their energies agreed within 0.13 meV per atom in nine of ten, but about one magnetic run in fifty ended in another state."}, "notes": ["The moments are spins alone, and a site's is that within a sphere whose radius is about 0.4 of its atom's shortest bond.", "A label such as Fe1 counts that element's sites, in the structure's order.", "Moments that are too large can reverse the polarisation's sign, as they do in iron.", "In our tests r²SCAN made most magnetic metals' net moments too large, a few by over half. A weak moment can be several times too large, and even a large one may not be real."], "caution": "Some of these results are doubtful; see the notes after them.", "structure": {"cell": {"a": 4.58}, "sites": [["Fe", "2a", 0, 0, 0], ["Fe", "6c", 0.25, 0, 0.5]], "relaxed_in": "r²SCAN", "starting_structure": "a calculated one from the Alexandria database"}, "values": {"magnetic_order": "ferromagnetic", "kind_of_order_is_decided_in_this_method": true, "net_moment_μB_per_formula_unit": 2.69, "magnetisation_T": 2.61, "site_moments_μB": {"Fe1": 2.86, "Fe2": 2.8}, "spin_polarisation_at_fermi_level_percent": -71, "list_of_orders": [{"order": "parallel spins", "energy_meV_per_magnetic_atom": 0}, {"order": "spins opposed in none of the Fe2–Fe2 pairs at 2.29 Å and all of the Fe1–Fe2 pairs at 2.56 Å", "energy_meV_per_magnetic_atom": 242}, {"order": "spins opposed in none of the Fe2–Fe2 pairs at 2.29 Å and 1/3 of the Fe1–Fe2 pairs at 2.56 Å", "energy_meV_per_magnetic_atom": 242}, {"order": "spins opposed in all of the Fe2–Fe2 pairs at 2.29 Å and half of the Fe1–Fe2 pairs at 2.56 Å", "energy_meV_per_magnetic_atom": 405}]}, "measured": ["Measured on Fe (Im-3m): saturation magnetisation 2.154 T (approximate).", "Measured on Fe (Im-3m): saturation magnetisation 2.14 T (290 K).", "Measured on Fe (Im-3m): saturation magnetisation 2.15 T (purified).", "Measured on Fe (Im-3m): saturation moment per atom 2.2 μB (bulk).", "Measured on Fe (Im-3m): saturation moment per atom 2.22 μB (magnetization)."], "ground_state": {"method": "r²SCAN", "program": "dft", "energy_above_hull_meV_per_atom": 81}, "notes_on_the_results": {"notes": ["By their coarse meshes of k-points, the list's energies can be several meV off.", "The polarisation is averaged over about 0.1 eV, and is negative since it favours the minority spin.", "Another structure of this formula, a measured one (COD 9006587) in space group Im-3m, lies 81 meV per atom below the crystal.", "This is the lowest state found from seven collinear starts. The list's distances and energies, per Fe, are from rougher runs with fewer k-points, on the structure relaxed from parallel spins. With the two compared states relaxed and with the full k-points, the best other state (spins opposed in none of the Fe2–Fe2 pairs at 2.29 Å and 1/3 of Fe1–Fe2 at 2.56 Å) lies 241 meV per Fe higher. The list leaves out further states, from +270 up."]}}